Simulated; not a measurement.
{"film": "amorphous Zr₂Al₂O₇", "guest": "Re", "charge": "+3", "method": "Plane-wave PAW DFT in our DFT code, at Γ, in fixed periodic cells with one added atom of the guest. Many starts were proposed by a learned potential, and r²SCAN found every structure here, with a cutoff of 330 eV, coarse grids and a held total spin. Energies are single points at those structures, with a free spin and the program's search for lower electronic states, in r²SCAN, r²SCAN+rVV10 and PBEsol at 570 eV, and in HSE06 and DD-PBE0 at 510 eV. (The cutoffs are smooth, and the program's warnings quote their upper ends, 10% higher.) Another method may prefer another site, spin or path than r²SCAN's. DD-PBE0 is PBE0 with 1/ε∞ of exact exchange, here 0.26. A full shell with a wide gap was tested for a magnetic state only in r²SCAN. There is no spin–orbit coupling, and no thermal or zero-point term. A cell's highest filled and lowest empty Kohn–Sham levels are given where they lie at the guest, shifted for its images, which can put them outside the gap.", "cells": "The film is modelled by 6 periodic cells, with no surface, which were chosen from 8 for a low energy and a wide gap. First the learned potential PET-MAD-S 1.6 quenched them from the melt at a median rate of about 60 K/ps, with springs to keep hot anions from pairing. r²SCAN, in an earlier build of our DFT code, then aged each by keeping whichever of over 100 local disturbances lowered it, and r²SCAN+rVV10 relaxed it to zero stress. This record uses 2 of them.", "check_against_measurements": "This film and charge haven't been checked. In the method's main check, which it missed, singly charged ions' barriers in SiO₂ and As₂Se₃ were about a quarter too low. Six looser comparisons were from 56% too low to 31% too high, and four disputed or doubtful measurements were missed by factors of 2 to 9.", "known_errors": "Cells' barriers scatter by a median 21% of their mean. A missed chain leaves a barrier too high, and a missed site too low. Searched twice as hard from another seed, 11 barriers under 2.8 eV moved by a mean of 7% (37% at worst). Higher ones are usually too high: 11 moved by a mean of 12% (39% at worst), mostly downwards. The RPA, at r²SCAN's structures, differed from 113 full shells' barriers by a mean of 4%, and VASP's r²SCAN from 14 barriers by 1%. In cells four times as large, 9 barriers at charge +1 moved by a mean of 1.4%, and 3 other saddles weren't found again. Real films have rarer and deeper traps, and other defects, than a few small cells do.", "film_alone": {"atoms_in_a_cell": {"Al": 20, "O": 70, "Zr": 20}, "density_g_per_cm3": 4.74, "r²SCAN_permittivity_at_Γ_as_a_median_of_three_cells": {"static": 15.85, "optical": 3.91}, "gap_at_Γ_eV": {"r²SCAN": 4.27, "r²SCAN+rVV10": 4.26, "PBEsol": 3.74, "HSE06": 5.4, "DD-PBE0": 6.26}}, "definitions": "A cell's barrier is the highest top on the lowest chain of hops found that takes the guest from its lowest site to a site at least 10 Å away, and counts from the lowest site. The search, in r²SCAN, pulled the guest from the low sites in many directions, ran elastic bands between some of them, converged the saddles that mattered, and relaxed to both sides of each. The other methods were run only at the first site and r²SCAN's one or two highest tops, so they can miss their own highest. It's that atom's own barrier, with no field and no other defect. The charge is the whole cell's, and the barrier has no correction for its images. The film's strain energy is that of its atoms as they stand, with the guest taken away, over the untouched film. Its lasting change compares the last site with the first, each emptied and relaxed. Two of the film's atoms count as bonded up to 0.33 Å over their covalent radii's sum, unless both are Si, Ge, B or P and they share two or more N, O or C neighbours. A bond is listed as broken or made only if their distance also changes by over 0.5 Å, and a metal's contacts with metals, Si or Ge aren't listed.", "this_charge's_mean_energy_over_the_stablest_at_mid-gap_eV": {"r²SCAN": 0.05, "HSE06": 0.46}, "mean_barrier_eV": {"r²SCAN": 3.99, "r²SCAN+rVV10": 4.02, "PBEsol": 3.81, "HSE06": 3.93, "DD-PBE0": 3.94}, "methods_spread_percent_of_r²SCAN's": 5, "methods_agree_on_the_cells'_order": true, "rates": {"about": "log₁₀ of the rate a second of such a move, from each method's mean barrier, with an assumed prefactor of 10¹³ a second, no field, and the film and the charge unchanged. An error of 0.2 eV is 1.5 powers of ten at 400 °C.", "100 °C": {"r²SCAN": -40.9, "r²SCAN+rVV10": -41.3, "PBEsol": -38.5, "HSE06": -40.1, "DD-PBE0": -40.2, "r²SCAN's_slowest_and_fastest_cells": [-51.9, -29.8]}, "400 °C": {"r²SCAN": -16.9, "r²SCAN+rVV10": -17.1, "PBEsol": -15.5, "HSE06": -16.4, "DD-PBE0": -16.5, "r²SCAN's_slowest_and_fastest_cells": [-23.0, -10.7]}}, "by_cell": {"cell 1": {"search": "9 paths that a learned potential proposed, 480 pulls and 28 bands met 206 sites and 51 converged saddles, in 19,917 force calls, of which the last 4,528 gained little or nothing.", "barrier_eV": {"r²SCAN": 3.17, "r²SCAN+rVV10": 3.23, "PBEsol": 2.98, "HSE06": 3.03, "DD-PBE0": 3.04}, "r²SCAN": {"lowest_site": {"film's_bonds_changed": {"broken": {"Zr–O": 3}, "made": {"Al–O": 1, "Zr–O": 2}}, "neighbours_Å": "O 1.96, O 2.01, O 2.06, O 2.10, O 2.10, O 2.10, Zr 2.70", "guest's_Bader_charge_e": 1.79, "cell's_moment_μB": 2.0, "guest's_Hirshfeld_moment_μB": 1.4, "highest_filled_level": {"over_the_film's_valence_edge_eV": 1.12, "share_on_the_guest": 0.5}, "lowest_empty_level": {"over_the_film's_valence_edge_eV": 2.39, "share_on_the_guest": 0.47}, "film's_strain_energy_eV": 5.3, "atoms_within_3.6_Å_of_the_guest_xyz": "O 1.23 -1.53 -0.08; O -0.05 1.03 -1.72; O -0.21 -0.30 2.03; O -1.57 1.36 0.30; O 0.95 1.78 0.58; O -0.85 -1.34 -1.38; Zr 2.14 1.18 -1.14; Al -2.98 -0.03 0.16; Al -1.34 0.01 -2.68; Zr -0.51 2.99 -0.95; Zr 1.14 -2.04 -2.20; Zr -1.44 1.69 2.43; Al 1.12 -0.95 3.01; Zr -1.73 -1.93 2.18; O -2.73 -0.05 2.03; O -2.86 -1.88 0.36; O 3.47 -0.27 -0.28; O -3.06 0.10 -1.68; O 2.32 0.36 2.71"}, "highest_top": {"distance_from_the_lowest_site_Å": 4.2, "film's_bonds_changed_since_then": {"broken": {"Al–O": 2, "Zr–O": 5}, "made": {"Al–O": 1, "Zr–O": 7}}, "neighbours_Å": "O 1.86, O 1.99, O 2.01, O 2.04, Zr 2.65", "guest's_Bader_charge_e": 1.67, "cell's_moment_μB": 2.0, "guest's_Hirshfeld_moment_μB": 1.48, "highest_filled_level": {"over_the_film's_valence_edge_eV": 0.74, "share_on_the_guest": 0.55}, "lowest_empty_level": {"over_the_film's_valence_edge_eV": 2.19, "share_on_the_guest": 0.54}, "film's_strain_energy_eV": 7.16, "atoms_within_3.6_Å_of_the_guest_xyz": "O 0.39 -1.01 1.52; O -1.25 -0.21 -1.53; O -0.31 1.20 1.59; O 1.05 0.72 -1.59; Zr 1.36 2.24 0.36; O -0.47 2.68 -0.70; O 1.37 -2.20 -1.15; Al -0.86 -0.26 2.75; Zr -0.66 -2.35 -1.56; O -2.84 -0.01 0.71; Zr -0.61 1.83 -2.55; O 3.14 1.03 -0.20; Al 2.85 0.70 -1.91; O -2.18 -2.80 -0.31; O -2.01 -1.61 2.51"}, "hops": [{"top_eV": 2.82, "neighbours_at_the_top_Å": "O 1.92, O 2.02, O 2.04, O 2.06, O 2.37, O 2.41, Zr 2.61", "next_site_eV": 1.67, "neighbours_there_Å": "O 1.89, O 2.02, O 2.06, O 2.11, O 2.12, O 2.22, Zr 2.69", "guest_moves_Å": 3.3, "film's_largest_move_Å": 0.9, "lesser_sites_passed": 3}, {"top_eV": 3.17, "neighbours_at_the_top_Å": "O 1.86, O 1.99, O 2.01, O 2.04, Zr 2.65", "next_site_eV": 2.31, "neighbours_there_Å": "O 1.92, O 2.09, O 2.11, O 2.12, O 2.18, O 2.21, Zr 2.71, Zr 2.77", "guest_moves_Å": 1.7, "film's_largest_move_Å": 1.1, "lesser_sites_passed": 1}, {"top_eV": 3.05, "neighbours_at_the_top_Å": "O 1.83, O 2.05, O 2.07, O 2.12, O 2.17, O 2.63, Zr 2.68", "next_site_eV": 1.87, "neighbours_there_Å": "O 1.95, O 2.00, O 2.00, O 2.10, O 2.16, O 2.19", "guest_moves_Å": 2.0, "film's_largest_move_Å": 1.6, "lesser_sites_passed": 4}, {"top_eV": 2.81, "top_is": "the highest point of a pull or a band, as no saddle converged", "neighbours_at_the_top_Å": "O 1.90, O 1.94, O 1.96, O 2.08, O 2.17", "next_site_eV": 0.97, "neighbours_there_Å": "O 1.99, O 2.03, O 2.04, O 2.11, O 2.12, O 2.18, Zr 2.71", "guest_moves_Å": 1.6, "film's_largest_move_Å": 1.1, "lesser_sites_passed": 1}, {"top_eV": 3.05, "top_is": "the highest point of a pull or a band, as no saddle converged", "neighbours_at_the_top_Å": "O 1.95, O 1.97, O 2.03, O 2.05, O 2.06, Zr 2.51, O 2.65", "next_site_eV": 1.34, "neighbours_there_Å": "O 1.97, O 2.00, O 2.04, O 2.13, O 2.14, O 2.18", "guest_moves_Å": 1.5, "film's_largest_move_Å": 0.8}, {"top_eV": 1.88, "top_is": "a site with next to no barrier beside it", "neighbours_at_the_top_Å": "O 1.85, O 1.96, O 1.96, O 2.01, Al 2.56, O 2.74", "next_site_eV": 1.88, "neighbours_there_Å": "O 1.85, O 1.96, O 1.96, O 2.01, Al 2.56, O 2.74", "guest_moves_Å": 0.6, "film's_largest_move_Å": 1.0}], "film's_bonds_changed_at_the_end": {"broken": {"Al–O": 7, "Zr–O": 10}, "made": {"Al–O": 8, "Zr–O": 7}}, "lasting_change_in_the_film_eV": 0.71}}, "cell 2": {"search": "8 paths that a learned potential proposed, 291 pulls and 15 bands met 236 sites and 52 converged saddles, in 16,759 force calls, of which the last 5,105 gained little or nothing.", "barrier_eV": {"r²SCAN": 4.81, "r²SCAN+rVV10": 4.81, "PBEsol": 4.64, "HSE06": 4.83, "DD-PBE0": 4.84}, "r²SCAN": {"lowest_site": {"film's_bonds_changed": {"broken": {"Al–O": 4, "Zr–O": 8}, "made": {"Al–O": 4, "Zr–O": 9}}, "neighbours_Å": "O 1.99, O 2.04, O 2.06, O 2.07, O 2.15, O 2.16", "guest's_Bader_charge_e": 1.88, "cell's_moment_μB": 2.0, "guest's_Hirshfeld_moment_μB": 1.56, "highest_filled_level": {"over_the_film's_valence_edge_eV": 1.78, "share_on_the_guest": 0.52}, "lowest_empty_level": {"over_the_film's_valence_edge_eV": 3.06, "share_on_the_guest": 0.52}, "film's_strain_energy_eV": 6.08, "atoms_within_3.6_Å_of_the_guest_xyz": "O 0.94 1.22 -1.25; O -1.41 1.38 0.49; O 1.76 -1.03 -0.34; O 1.11 0.32 1.72; O -1.46 0.03 -1.58; O -0.80 -1.45 1.39; Zr 0.63 -2.65 0.42; Al -2.56 1.22 -0.84; Zr 2.75 0.28 -1.87; Zr 0.23 -1.10 3.22; Zr 3.17 -0.62 1.22; Al -1.28 -0.57 -3.20; O 3.25 1.38 0.58; Zr -1.76 2.08 2.32"}, "highest_top": {"distance_from_the_lowest_site_Å": 8.0, "film's_bonds_changed_since_then": {"broken": {"Al–O": 6, "Zr–O": 9}, "made": {"Al–O": 4, "Zr–O": 9}}, "neighbours_Å": "O 1.98, O 2.02, O 2.03, O 2.04, O 2.13, O 2.51", "guest's_Bader_charge_e": 1.73, "cell's_moment_μB": 2.0, "guest's_Hirshfeld_moment_μB": 1.49, "highest_filled_level": {"over_the_film's_valence_edge_eV": 0.78, "share_on_the_guest": 0.45}, "lowest_empty_level": {"over_the_film's_valence_edge_eV": 2.2, "share_on_the_guest": 0.61}, "film's_strain_energy_eV": 6.92, "atoms_within_3.6_Å_of_the_guest_xyz": "O -1.18 0.61 1.47; O -0.25 -0.52 -1.93; O 0.04 -2.00 0.31; O 0.74 1.81 0.60; O 2.00 -0.54 -0.48; O -1.66 1.63 -0.94; Al -1.15 2.23 0.65; Zr 2.45 0.72 1.27; Zr -2.40 -0.18 -1.68; Al 1.95 -2.22 0.35; O 2.19 -1.28 1.86; Zr -0.15 -2.74 -1.90; O -2.08 -2.23 -1.50; Al 2.94 -0.08 -1.89; Zr -2.89 -0.66 1.91; Al -1.17 -3.24 0.97; Zr 0.34 0.96 -3.45"}, "hops": [{"top_eV": 3.62, "neighbours_at_the_top_Å": "O 1.93, O 1.95, O 2.08, O 2.13, O 2.52", "next_site_eV": 2.77, "neighbours_there_Å": "O 1.96, O 2.07, O 2.07, O 2.08, O 2.15, O 2.26", "guest_moves_Å": 3.3, "film's_largest_move_Å": 1.1, "lesser_sites_passed": 2}, {"top_eV": 3.72, "neighbours_at_the_top_Å": "O 1.90, O 1.92, O 1.98, O 2.03, O 2.53", "next_site_eV": 2.22, "neighbours_there_Å": "O 1.96, O 1.98, O 2.01, O 2.02, O 2.08", "guest_moves_Å": 1.3, "film's_largest_move_Å": 1.3, "lesser_sites_passed": 2}, {"top_eV": 4.64, "neighbours_at_the_top_Å": "O 1.99, O 2.00, O 2.05, O 2.09, O 2.12, O 2.35, Zr 2.60", "next_site_eV": 2.95, "neighbours_there_Å": "O 2.02, O 2.02, O 2.02, O 2.08, O 2.14, O 2.16", "guest_moves_Å": 2.3, "film's_largest_move_Å": 1.2, "lesser_sites_passed": 2}, {"top_eV": 4.64, "neighbours_at_the_top_Å": "O 2.00, O 2.01, O 2.02, O 2.05, O 2.12, O 2.70, O 2.71, Zr 2.75", "next_site_eV": 3.64, "neighbours_there_Å": "O 1.99, O 1.99, O 2.04, O 2.09, O 2.13, O 2.21, Zr 2.56", "guest_moves_Å": 0.9, "film's_largest_move_Å": 1.3, "lesser_sites_passed": 3}, {"top_eV": 4.81, "neighbours_at_the_top_Å": "O 1.98, O 2.02, O 2.03, O 2.04, O 2.13, O 2.51", "next_site_eV": 1.75, "neighbours_there_Å": "O 1.92, O 1.97, O 1.99, O 2.03, O 2.15", "guest_moves_Å": 2.7, "film's_largest_move_Å": 4.1, "lesser_sites_passed": 8}, {"top_eV": 3.3, "neighbours_at_the_top_Å": "O 1.95, O 1.96, O 2.03, O 2.04, O 2.41, O 2.61", "next_site_eV": 3.2, "neighbours_there_Å": "O 1.98, O 2.00, O 2.03, O 2.07, O 2.09", "guest_moves_Å": 2.4, "film's_largest_move_Å": 0.7, "lesser_sites_passed": 2}], "film's_bonds_changed_at_the_end": {"broken": {"Al–O": 12, "Zr–O": 13}, "made": {"Al–O": 10, "Zr–O": 18}}, "lasting_change_in_the_film_eV": 0.09}}}, "doubts": ["Some of these results are doubtful; see the notes after them."], "notes_on_the_results": {"doubts": ["In cell 1 the guest leaves the film damaged, so a lower way probably exists, which may be a collective one.", "In the single step over the highest top in cell 2, one of the film's atoms moves 0.8 Å, and the guest only 0.3 Å. That may be what frees the guest, or a lower chain may avoid it."]}, "run_times": ["further relaxations at one charge, in r²SCAN at the searches' cutoff, in our DFT code, 2 runs (111 atoms): 153 to 187 s each on one H100.", "a stretch of the search for hops, in r²SCAN at the searches' cutoff, in our DFT code, 6 runs (111 atoms): 759 to 1,983 s each on one H100.", "searches for saddles and their ends with a learned potential, and not DFT, 4 runs (111 atoms): 781 to 856 s each on one shared H100.", "saddles from proposed paths, in r²SCAN at the searches' cutoff, in our DFT code, 2 runs (111 atoms): 502 to 590 s each on one H100.", "bands that could complete a lower chain, in r²SCAN at the searches' cutoff, in our DFT code, 3 runs (111 atoms): 120 to 146 s each on one H100.", "single points in r²SCAN, with the search for lower states, in our DFT code, 8 runs (110 to 111 atoms): 155 to 1,076 s each on 8 vCPUs (AMD EPYC 9755).", "single points in r²SCAN, then r²SCAN+rVV10, then PBEsol, with the search for lower states, in our DFT code, 6 runs (111 atoms): 222 to 437 s each on 8 vCPUs (AMD EPYC 9755).", "single points in HSE06, then DD-PBE0, with the search for lower states, in our DFT code, 6 runs (111 atoms): 29 to 58 s each on one H100.", "relaxations of the film with the guest taken out, in r²SCAN at the searches' cutoff, in our DFT code, 2 runs (110 atoms): 284 to 693 s each on 4 vCPUs (AMD EPYC 9755)."]}